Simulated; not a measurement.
{"formula": "La2RuSn2", "space_group": "C2/m", "property": "magnetic ground state among collinear orders", "method": {"name": "r²SCAN", "program": "dft", "known_error": "On metals with no moment on V to Ni or in an f shell in our tests, it told rightly whether a magnet has a net moment or is an antiferromagnet in 4 of 7, gave moments to 7 of 18 that have no magnetic order, and made weak magnets' moments several times too large. Its competing phases and elements may have used any of our builds. Put on one zero, their energies agreed within 0.13 meV per atom in nine of ten, but about one magnetic run in fifty ended in another state."}, "notes": ["The values leave out spin–orbit coupling."], "values": {"magnetic_order": "none", "kind_of_order_is_decided_in_this_method": true, "net_moment_μB_per_formula_unit": 0.0}, "structure": {"cell": {"a": 11.412, "b": 4.643, "c": 11.381, "beta": 115.31}, "sites": [["La", "4i", 0.0112, 0, 0.1695], ["La", "4i", 0.1904, 0, 0.6269], ["Ru", "4i", 0.2721, 0, 0.1708], ["Sn", "4i", 0.3283, 0, 0.9498], ["Sn", "4i", 0.4833, 0, 0.6216]], "relaxed_in": "r²SCAN", "starting_structure": "a calculated one from the Alexandria database"}, "ground_state": {"method": "r²SCAN", "program": "dft", "energy_above_hull_meV_per_atom": 63}, "notes_on_the_results": {"notes": ["No lower state came from starting with parallel or opposed spins."]}}